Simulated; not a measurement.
{"formula": "SbAsP2", "space_group": "Cm", "property": "band gap under pressure", "method": {"name": "r²SCAN+rVV10, from cells of slightly less and more volume with the shape and atoms relaxed, at 0 K", "program": "dft", "known_error": "In our tests of r²SCAN on nine mostly stiff crystals without moments, the gap's dE/d ln V was on average 1.0 eV from the measured one and its dE/dP 7 meV per GPa, though a soft crystal's error per GPa can be many times that."}, "notes": ["Its molecules, chains or layers are only weakly bound to one another, so the modulus, and any slope per GPa, is rough.", "The slopes leave out spin–orbit coupling, which can change them."], "caution": "Some of these results are doubtful; see the notes after them.", "values": {"gap_slope_with_pressure_meV_per_GPa": -216, "gap_slope_with_log_volume_eV": 5.09, "least_direct_gap_slope_with_log_volume_eV": null, "hydrostatic_bulk_modulus_GPa": 23.6}, "structure": {"cell": {"a": 11.224, "b": 3.666, "c": 4.533, "beta": 91.51}, "sites": [["Sb", "2a", 0, 0, 0], ["As", "2a", 0.2317, 0, 0.1912], ["P", "2a", 0.5307, 0, 0.6198], ["P", "2a", 0.7229, 0, 0.5332]], "relaxed_in": "r²SCAN+rVV10", "starting_structure": "a calculated one from the Alexandria database"}, "ground_state": {"method": "r²SCAN+rVV10", "program": "dft", "energy_above_hull_meV_per_atom": 69, "band_gap_eV": 0.16, "band_gap_with_spin_orbit_eV": 0.15, "magnetic_order": "none"}, "notes_on_the_results": {"notes": ["With 1% less and more volume (steps of 0.01 in ln V), and the shape and atoms relaxed, the pressure changes by +0.24 and −0.23 GPa, which is a bulk modulus of 23.6 GPa. Each 1% of volume changes a by 0.41%, b by −0.05% and c by 0.64%, and the angles too.", "The r²SCAN+rVV10 gap changes by −49 meV when squeezed and by +52 meV when stretched, so dE/d ln V is 5.09 eV and dE/dP is −215.7 meV per GPa.", "The least direct gap changes by +15 meV when squeezed and by −8 meV when stretched. Those make no single slope. The squeezed side alone gives a dE/d ln V of −1.49 eV and the stretched side −0.78, and neither counts as a result.", "The remaining notes are on the crystal's structure and ground state.", "In r²SCAN+rVV10, a gap as narrow as this crystal's is often half the real one, or less."]}, "run_times": {"this_property": ["r²SCAN+rVV10 relaxation in a fixed cell, 7 runs (4 atoms, 400 k-points): from 6 s (1 step) to 12 s (5 steps) on 16 vCPUs (AMD EPYC), summing to 68 s.", "r²SCAN+rVV10 single point with band energies, 3 runs (4 atoms, 240 k-points, bands at 360 k-points): 6 to 7 s each on 16 vCPUs (AMD EPYC), summing to 19 s.", "Together these used 23 vCPU-minutes."]}}